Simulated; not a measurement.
{"formula": "ZrRhP", "space_group": "Pnma", "property": "a calculation that gave no result", "of": {"calculation": "a search for hops corrected by DFT", "settings": {"ion": "P", "by": "interstitial", "directions": 3}}, "method": {"name": "a search for hops corrected by DFT, for the crystal as relaxed in r²SCAN", "program": "UPET 0.3.1, and the DFT code"}, "caution": "The crystal's structure or ground state is in some doubt; see the notes after the results.", "structure": {"cell": {"a": 6.517, "b": 3.799, "c": 7.407}, "sites": [["Zr", "4c", 0.0267, 0.25, 0.1807], ["Rh", "4c", 0.1436, 0.25, 0.5626], ["P", "4c", 0.2605, 0.25, 0.878]], "relaxed_in": "r²SCAN", "starting_structure": "a calculated one from the Materials Project"}, "ground_state": {"method": "r²SCAN", "program": "dft", "energy_above_hull_meV_per_atom": 0, "magnetic_order": "none"}, "notes_on_the_results": {"notes": ["No barrier is given for interstitial P in all three directions, since one candidate hop's saddle wasn't reached or wasn't sought, and the learned potential's rough energy halfway along it, 1.00 eV in this supercell, leaves open that this hop gives a lower path, once 0.05 eV is allowed for that energy's error. The search ran in the learned potential PET-MAD, in a supercell of 48 atoms that repeats every 9.9 Å, with the crystal's lattice held. The interstitial is neutral, since the crystal is a metal. As the potential relaxes it, without DFT, the interstitial can rest in several forms. Form A is a pair of P atoms 2.02 Å apart that share one P site. Form B, which is 0.87 eV higher, is a pair of P atoms 2.03 Å apart that share one P site. Form C, which is 0.84 eV higher, is at (0.02, 0.75, 0.16), with 2 Rh at 2.30 Å, 3 Zr at 2.34 to 2.52 Å and 2 P at 2.23 to 2.39 Å. Energies are counted from the interstitial's lowest form, and the potential's values, with the same correction for the cell's size, are in brackets. Those values, all of the potential's other figures below and the lengths of the hops come from structures that the potential relaxed and DFT didn't. The interstitial's hops calculated in r²SCAN are one from form A to form A, in which 3 atoms move, but not in step, by 2.86, 1.20 and 0.84 Å, with its saddle at 1.62 eV (1.91); one from form A to form A, in which 3 atoms move together, by 2.35, 0.84 and 0.84 Å, at 1.66 eV (1.79). The potential's own energies, on structures that it relaxed and DFT didn't, give 1.91 eV. Taken as they stand, DFT's give a path in all three directions at 1.66 eV, which includes −0.38 eV for the cell's size, from structures that the potential relaxed and DFT didn't. That figure is at best an upper limit, and doesn't count as a value. Within one search, any second potential only recalculates the energies, with no atom moved, and its figures aren't given here.", "The remaining notes are on the crystal's structure and ground state.", "The ground state's bands, in r²SCAN, touch or overlap only slightly, and that functional can close a real gap."]}, "run_times": {"this_calculation": ["The learned potential PET-MAD, relaxations and nudged elastic bands for an interstitial's hops, then single points of the smaller cell in PET-OMat (49 atoms, at least 14 paths, minima and saddles relaxed again with 289 atoms): 1.7 h on 16 vCPUs (AMD EPYC).", "The learned potential PET-MAD, finite-difference Hessian to precondition DFT's steps, 3 runs (49 atoms): 27 s each on 4 vCPUs (Intel Xeon), summing to 81 s.", "r²SCAN single point, 13 runs (49 atoms, 72 k-points): 32 to 99 s each on 16 vCPUs, summing to 12 min.", "Together these used 31 vCPU-hours."]}}